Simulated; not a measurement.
{"formula": "Cr2VTe4", "space_group": "Cm", "property": "relaxed structure and formation energy", "method": {"name": "r²SCAN", "program": "dft", "known_error": "On magnetic metals in our tests, it missed measured formation enthalpies by 0.08 eV per atom and volumes by 2% on average. Its competing phases and elements may have used any of our builds. Put on one zero, their energies agreed within 0.13 meV per atom in nine of ten, but about one magnetic run in fifty ended in another state."}, "notes": ["A learned potential took the relaxation's first steps, and DFT finished it. No distortion of lower symmetry was looked for, except any that an order of spins or orbitals brings, so the crystal may be unstable against one.", "The values with spin–orbit coupling rest on a further run, with no atom moved and the spins started along c. All the others leave it out.", "The hull is built from a list of measured and predicted phases of these elements, in the same method. Most of those were relaxed by a learned potential and then loosely by DFT, which in a few left the potential's cell as it was.", "In our tests the cohesive energies of 22 transition metals missed by 0.4 eV per atom on average, and a compound carries its elements' errors in proportion.", "The states at the Fermi level are averaged over about 0.1 eV.", "A label such as Cr1 counts that element's sites, in the structure's order.", "The formation energy is relative to antiferromagnetic bcc Cr, bcc V and trigonal Te.", "The relaxed crystal is itself among the listed phases, one from the Materials Project.", "r²SCAN can give a metal moments that are too large, or that the real one lacks, and can choose the wrong order."], "values": {"formation_energy_eV_per_atom": -0.494, "energy_above_hull_meV_per_atom": 21, "cohesive_energy_eV_per_atom": 3.45, "band_gap_eV": 0.0, "states_at_fermi_level_per_eV_per_atom": 0.39, "unenhanced_sommerfeld_coefficient_mJ_per_K2_per_mol_of_atoms": 0.92, "density_g_per_cm3": 6.34, "volume_Å3_per_atom": 24.91, "magnetic_order": "ferromagnetic", "kind_of_order_is_decided_in_this_method": true, "net_moment_μB_per_formula_unit": 9.0, "formation_energy_with_spin_orbit_eV_per_atom": -0.487, "band_gap_with_spin_orbit_eV": 0.0, "states_at_fermi_level_with_spin_orbit_per_eV_per_atom": 0.4, "dimensions_of_bonding": 3, "is_polar": true, "nearest_neighbours_Å": {"V–Te": 2.71, "Cr–Te": 2.72}, "neighbours": {"Cr1 and Cr2": "6 Te at 2.72 to 2.87 Å [CrTe₆ octahedron, angles 82 to 95°]", "V": "6 Te at 2.71 to 2.88 Å [VTe₆ octahedron, angles 82 to 95°]", "Te1": "2 V at 2.71 Å and 2 Cr at 2.75 and 2.78 Å", "Te2": "3 Cr (2 at 2.72 and 1 at 2.80 Å) and 1 V at 2.77 Å", "Te3": "4 Cr (2 at 2.82 and 2 at 2.87 Å) and 1 V at 2.82 Å", "Te4": "3 Cr at 2.81 Å and 2 V at 2.88 Å"}, "shortest_distances_of_other_pairs_Å": {"Cr–Cr": 3.29, "Cr–V": 3.3, "V–V": 4.0}, "lowest_mixture_of_other_formulas": [{"formula": "Cr3VTe6", "space_group": "R-3", "share_of_atoms": 0.476, "formation_energy_eV_per_atom": -0.502, "structure_is_from": "our own calculations"}, {"formula": "Cr3Te4", "space_group": "C2/m", "share_of_atoms": 0.333, "formation_energy_eV_per_atom": -0.462, "structure_is_from": "the Materials Project"}, {"formula": "VTe", "space_group": "P6_3/mmc", "share_of_atoms": 0.191, "formation_energy_eV_per_atom": -0.635, "structure_is_from": "the Materials Project"}], "energy_above_that_mixture_meV_per_atom": 21}, "structure": {"cell": {"a": 14.161, "b": 3.997, "c": 6.952, "beta": 117.6}, "sites": [["Cr", "2a", 0, 0, 0], ["Cr", "2a", 0.2618, 0, 0.2809], ["V", "2a", 0.5236, 0, 0.5677], ["Te", "2a", 0.1419, 0, 0.8324], ["Te", "2a", 0.3798, 0, 0.7339], ["Te", "2a", 0.6275, 0, 0.306], ["Te", "2a", 0.8954, 0, 0.2581]], "relaxed_in": "r²SCAN", "before_relaxation": {"source": "a calculated one from the Alexandria database", "space_group": "Cm", "cell": {"a": 14.06, "b": 3.993, "c": 6.938, "beta": 117.85}, "sites": [["Cr", "2a", 0, 0, 0], ["Cr", "2a", 0.2611, 0, 0.2847], ["V", "2a", 0.5182, 0, 0.5683], ["Te", "2a", 0.1423, 0, 0.8324], ["Te", "2a", 0.376, 0, 0.7361], ["Te", "2a", 0.6255, 0, 0.3086], ["Te", "2a", 0.8953, 0, 0.2594]]}}, "notes_on_the_results": {"notes": ["Through its 6 Te, Cr1 shares a face with 1 Cr, edges with 2 Cr and 4 V, and corners with 6 Cr (Cr–Te–Cr 127 to 131°). Through its 6 Te, Cr2 shares faces with 1 Cr and 1 V, edges with 2 Cr, and corners with 6 Cr (Cr–Te–Cr 127 to 131°) and 6 V. Through its 6 Te, V shares a face with 1 Cr, edges with 4 Cr and 2 V, and corners with 6 Cr.", "Another structure of this formula, one from the Materials Project in space group C2/m, lies 19 meV per atom below the crystal. That structure has a formation energy of −0.513 eV per atom and 25.1 Å³ per atom, and is listed with 7 atoms in its primitive cell. On its own mesh of k-points, that structure's gap is zero in r²SCAN (a full calculation may find another magnetic order, and a gap that differs by about 1 eV). The Materials Project or the COD lists a sample in that space group."]}, "run_times": {"relaxation_and_ground_state": ["The learned potential PET-OMat, first guess at the structure, which DFT may not use (7 atoms): 9 s on 4 vCPUs (AMD EPYC).", "r²SCAN single point, 2 runs (spin-polarised): 12 s (7 atoms, 60 k-points) and 29 s (14 atoms, 24 k-points) on 4 vCPUs (AMD EPYC).", "r²SCAN single point, 29 runs (spin-polarised): from 11 s (7 atoms, 288 k-points, light settings) to 41 s (14 atoms, 144 k-points, light settings) on 16 vCPUs (AMD EPYC), summing to 12 min.", "r²SCAN relaxation, 5 runs (spin-polarised): from 29 s (7 atoms, 240 k-points, 6 steps) to 63 s (14 atoms, 135 k-points, 6 steps) on 16 vCPUs (AMD EPYC), summing to 3.4 min.", "r²SCAN single point with band energies, 2 runs (7 atoms, 512 k-points, spin-polarised): 25 s (bands at 10 k-points) and 43 s (bands at 372 k-points) on 16 vCPUs (AMD EPYC).", "r²SCAN single point with density of states (7 atoms, 135 k-points, 1,080-point k-mesh for the density of states, spin-polarised): 24 s on 16 vCPUs (AMD EPYC).", "r²SCAN+SOC single point with density of states (7 atoms, 135 k-points, 1,080-point k-mesh for the density of states): 82 s on 16 vCPUs (AMD EPYC).", "Together these used 4.8 vCPU-hours."]}}